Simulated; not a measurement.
{"formula": "KCl2F8", "space_group": "I422", "property": "plasma frequency and Fermi velocity", "method": {"name": "r²SCAN", "program": "The DFT code and BoltzTraP2 26.3.1", "known_error": "In our tests on 28 metals, its plasma frequencies missed the measured ones by 13% in the median and were mostly too high, most of all in the magnets Fe and FeSn, at 1.7 and 2.6 times the measured."}, "notes": ["BoltzTraP2 interpolated the bands from 278 irreducible k-points. The sums over the Fermi surface are at 300 K, without spin–orbit coupling. The plasma frequency is Drude's, unscreened. All electrons are taken to have one mean free path λ, which isn't calculated. Correlations that make electrons heavier are left out.", "These are the figures of the magnetic order that is given, and can change much with that order.", "The remaining notes are on the crystal's structure and ground state.", "Without a U, r²SCAN can turn an insulating oxide or halide with moments into a metal.", "r²SCAN can give a metal moments that are too large, or that the real one lacks, and can choose the wrong order."], "caution": "Some of these results are doubtful; see the notes after them.", "values": {"plasma_frequency_eV": 0.12, "rms_fermi_velocity_1e5_m_per_s": 0.08, "resistivity_times_mean_free_path_1e-16_ohm_m2": 273, "lowest_plasma_frequency_eV": 0.11, "highest_plasma_frequency_eV": 0.15, "resistivity_times_mean_free_path_along_best_axis_1e-16_ohm_m2": 197, "resistivity_times_mean_free_path_along_worst_axis_1e-16_ohm_m2": 338, "spin_polarisation_of_current_percent": -100}, "structure": {"cell": {"a": 5.845, "c": 11.514}, "sites": [["K", "2a", 0, 0, 0], ["Cl", "4d", 0, 0.5, 0.25], ["F", "16k", 0.1496, 0.3465, 0.8586]], "relaxed_in": "r²SCAN", "starting_structure": "a calculated one from the Alexandria database"}, "ground_state": {"method": "r²SCAN", "program": "dft", "energy_above_hull_meV_per_atom": 70, "magnetic_order": "ferromagnetic", "kind_of_order_is_decided_in_this_method": false}, "notes_on_the_results": {"notes": ["The plasma frequency is 0.11 eV in the ab plane and 0.15 along c, with a root mean square of 0.12.", "The resistivity times λ is 338 × 10⁻¹⁶ Ω m² in the ab plane and 197 along c, with a harmonic mean of 273.", "The mean plasma frequency is 0.00 eV for the majority spin and 0.12 eV for the minority spin, which add in squares. In these sums the two spins have 0.00 and 1.67 states per eV and atom. With one relaxation time, the current's spin polarisation is 100%, in favour of the minority spin.", "A plasma frequency under 0.2 eV may be mostly the k-mesh's noise.", "The remaining notes are on the crystal's structure and ground state.", "The magnetic order is undecided, since a rougher run with opposed spins, which are slight within the atomic spheres, ended near or below parallel spins and wasn't followed up.", "The ground state's Fermi level lies less than 0.1 eV above a gap of about 0.5 eV, with 1 electron between them for every 11 atoms, and less than 0.1 eV below a gap of about 4.2 eV, with 1 hole between them for every 11 atoms."]}, "run_times": {"this_property": ["r²SCAN single point with band energies, 5 runs (11 atoms, 432 k-points, spin-polarised): from 17 s (bands at 46 k-points) to 73 s (bands at 320 k-points) on 16 vCPUs (Intel Xeon), summing to 3.2 min.", "BoltzTraP2, band interpolation and Boltzmann transport, 3 runs (11 atoms, 2 bands): from 2 s (105 irreducible k-points) to 3 s (278 irreducible k-points) on 4 vCPUs (Intel Xeon), summing to 8 s.", "Together these used 52 vCPU-minutes."]}}